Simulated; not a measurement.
{"series": "Guests making the same hops into vacancies of amorphous W₅₀Si₂₀N₃₀, in which only the guest changes", "guest": "Ta", "host": "amorphous W₅₀Si₂₀N₃₀", "what": "One Ta atom on a site of W, hopping into a vacancy of that site's element beside it. A real glass needn't diffuse by vacancies, which can close up, above all when it's warm.", "method": "Plane-wave PAW DFT in our DFT code, in neutral cells at the host's own lattice, with a Gaussian smearing of 0.1 eV and no vibrational terms. r²SCAN relaxed the atoms to about 0.025 eV/Å, and ran climbing-image elastic bands to 0.06, at the one k-point (¼, ¼, ¼) and without the program's default test that a top has only one unstable direction. Its energies are single points with a search for lower electronic states, on a shifted 2×2×2 mesh, with a smooth cutoff centred on 510 eV, and are extrapolated to no smearing. PBEsol and RPBE have the same structures, scaled to the host's volume in that functional, with no relaxation or search of their own, so a very low barrier can come out negative. They start from r²SCAN's state, or for a foreign guest from V to Ni afresh, with a moment on it.", "search": "The learned potential PET-MAD-S 1.6 tried 24 random vacancies, each with up to three of its nearest like atoms. 24 stayed open at both ends of a hop with a barrier, and each took its easiest such hop. r²SCAN ran 12 of them for the host's own atom, and these are among those that it confirmed. So they aren't a fair sample of all its sites, and probably favour that atom over a guest. A guest starts from that atom's band. The potential also relaxed three bowed paths for it, and r²SCAN ran the lowest that went another way, if that was about as low. Other neighbours' hops, and the vacancy's way back round the guest, weren't tried.", "definitions": "The substitution energy is that of exchanging a host atom for the guest, with both elements as reservoirs. It and the binding count from any lower state to which the host relaxed once its atom was put back (host_settled_by_eV). A vacancy's formation energy is against its own element too. The binding is positive where the guest makes the vacancy cheaper to form. The barrier is the path's top over its start. The activation over the host's own atom is the guest's barrier, less that atom's on the same hop and less the binding. An element's reference is its crystal, relaxed in each functional: body-centred cubic Ta; body-centred cubic W. A rate is (kT/h) exp(−barrier/kT), with that prefactor assumed, for a guest that is already at the start. It ignores the hop back, and so is no rate of diffusion. Neighbours lie within 0.45 Å of the sum of the two covalent radii. Charges and volumes are Bader's, and are null where the program warned of unstable basins at or beside the guest, and for Be, whose charges proved erratic. Moments are Hirshfeld's, and in a host that is otherwise no magnet a small one on the cell alone may be an artefact. atoms_near lists those within 3.6 Å of the guest, by their x, y and z from it in Å. band is at the one k-point, and gives each image's distance of the guest from its start in Å, and its energy in eV. Of the other bands, an unfinished one was usually stopped as too high, so its top is no saddle, and one to no well ends under 0.05 eV below its top. band's_warnings are the program's own codes. estimated_change_at_a_relaxed_volume_eV comes from the pressures and the bulk modulus, and isn't included in any value.", "lab_check": "This sort of host hasn't been checked. In metallic glasses, changes between guests in the main method's mean activation over the host's own atom missed those in measured activation energies of diffusion by 105% of their size.", "known_errors": "Sites differ, and one guest's barriers in one host scatter by a median 60% of their mean. A missed path leaves a barrier too high. Twice as many bowed paths from another seed moved 48 barriers by a mean of 0.000 eV (0.0% of their mean size). Going from the one k-point to the mesh moved 1309 barriers of voids and vacancies by a mean of 0.05 eV (5% of their mean size), and a 3×3×3 mesh then moved 16 voids' barriers by a mean of 0.02 eV (1% of their mean size). VASP's r²SCAN, on the same structures, differed from 23 barriers by a mean of 0.005 eV (0.5% of their mean size). The test of a top's order left 13 voids' barriers unchanged, 12 of them in metallic glasses. Three more, in trial cells of nitrides, gave no comparison, as the repeat found a lower start. No larger cell was tried.", "note": "These cells have only 0.4 to 0.9 N beside each Si, against 2.2 to 3.2 in our W–Si–N glasses with more N. So fast a quench may leave too few Si–N bonds, and the effect on these values is untested.", "the_host": {"cells": "3 periodic cells with no surface, chosen from four or five for a low energy and no strong Bragg peak, though so small a cell can be partly ordered or demixed. Learned potentials quenched them from the melt (NEP89, under 1 GPa, at about 8 and 30 K/ps; PET-MAD-S 1.6 at about 200 K/ps), with springs to keep hot anions from pairing. The learned PET-MAD-S 1.6 annealed each briefly and kept whichever of 340 or more local disturbances, swaps of unlike atoms among them, lowered it, and r²SCAN relaxed it to about zero stress. Such a glass can still settle further, and a deposited film can be more porous, less pure or crystalline.", "atoms_in_a_cell": {"N": 33, "Si": 22, "W": 55}, "in_r²SCAN_without_spin": {"density_g_cm3": 13.04, "one_cell's_rough_bulk_modulus_GPa": 250, "states_at_the_Fermi_level_per_eV_and_atom": 0.35, "mean_Bader_charges_e": {"N": -1.6, "Si": 0.22, "W": 0.87}}}, "over_the_hops": {"on_W_sites": {"substitution_energy_eV": {"count": 4, "mean": {"r²SCAN": -1.22, "PBEsol": -1.07, "RPBE": -1.08}, "r²SCAN's_range": [-1.73, -0.73], "r²SCAN's_standard_error": 0.2, "methods'_agreement_beyond_0.05_eV": {"on_each_member's_sign": {"agree": 4, "disagree": 0}, "on_each_pair's_order": {"agree": 6, "disagree": 0}}}, "activation_over_the_host's_own_atom_eV": {"count": 4, "mean": {"r²SCAN": -0.26, "PBEsol": -0.26, "RPBE": -0.27}, "r²SCAN's_range": [-0.92, 0.41], "r²SCAN's_standard_error": 0.33, "methods'_agreement_beyond_0.05_eV": {"on_each_member's_sign": {"agree": 4, "disagree": 0}, "on_each_pair's_order": {"agree": 6, "disagree": 0}}}}}, "hops": [{"hop": 1, "cell": 1, "between_sites_of": "W", "substitution_energy_eV": {"r²SCAN": -1.23, "PBEsol": -1.11, "RPBE": -1.1}, "activation_over_the_host's_own_atom_eV": {"r²SCAN": -0.92, "PBEsol": -0.89, "RPBE": -0.89}, "barrier_of_the_host's_own_atom_eV": {"r²SCAN": 0.62, "PBEsol": 0.72, "RPBE": 0.6}, "vacancy's_formation_energy_with_no_guest_eV": {"r²SCAN": 0.87, "PBEsol": 1.11, "RPBE": 0.58}, "in_r²SCAN": {"with_no_vacancy": {"distance_from_the_site_Å": 0.0, "neighbours": {"N": {"count": 4, "shortest_Å": 2.11, "mean_Å": 2.21}, "Si": {"count": 3, "shortest_Å": 2.61, "mean_Å": 2.88}, "W": {"count": 6, "shortest_Å": 2.57, "mean_Å": 3.0}}, "charge_e": 1.55, "volume_Å³": 13.0, "moment_μB": 0.0}, "at_the_start": {"neighbours": {"N": {"count": 4, "shortest_Å": 2.1, "mean_Å": 2.2}, "Si": {"count": 2, "shortest_Å": 2.72, "mean_Å": 2.85}, "W": {"count": 8, "shortest_Å": 2.82, "mean_Å": 3.33}}, "charge_e": 1.77, "volume_Å³": 14.2, "moment_μB": 0.0}, "at_the_top": {"neighbours": {"N": {"count": 5, "shortest_Å": 2.12, "mean_Å": 2.3}, "Si": {"count": 2, "shortest_Å": 3.0, "mean_Å": 3.04}, "W": {"count": 7, "shortest_Å": 2.78, "mean_Å": 3.19}}, "charge_e": 1.89, "volume_Å³": 13.6, "moment_μB": 0.0}, "moving_most_across_the_top": "the guest", "at_the_end": {"neighbours": {"N": {"count": 4, "shortest_Å": 2.01, "mean_Å": 2.22}, "W": {"count": 9, "shortest_Å": 2.71, "mean_Å": 3.23}}, "charge_e": 1.73, "volume_Å³": 14.7, "moment_μB": 0.0}, "jump_Å": 1.73, "neighbours_left_behind": 6, "other_atoms_that_moved_over_1_Å": [], "band": [[0.0, 0.0], [0.1, 0.09], [0.3, 0.15], [0.8, -0.12], [0.8, -0.34], [0.9, -0.3], [1.2, -0.27], [1.5, -0.2], [1.7, -0.27]], "band's_warnings": ["neb_end_point"], "moved_with_spin": false, "rise_in_the_cell's_pressure_from_start_to_top_GPa": 0.14, "estimated_change_at_a_relaxed_volume_eV": {"barrier": 0.0}}}, {"hop": 2, "cell": 2, "between_sites_of": "W", "substitution_energy_eV": {"r²SCAN": -0.73, "PBEsol": -0.63, "RPBE": -0.63}, "activation_over_the_host's_own_atom_eV": {"r²SCAN": -0.73, "PBEsol": -0.68, "RPBE": -0.7}, "barrier_of_the_host's_own_atom_eV": {"r²SCAN": 2.16, "PBEsol": 1.92, "RPBE": 2.09}, "vacancy's_formation_energy_with_no_guest_eV": {"r²SCAN": 1.07, "PBEsol": 1.34, "RPBE": 0.92}, "in_r²SCAN": {"with_no_vacancy": {"distance_from_the_site_Å": 0.0, "neighbours": {"N": {"count": 1, "shortest_Å": 2.0, "mean_Å": 2.0}, "Si": {"count": 4, "shortest_Å": 2.6, "mean_Å": 2.71}, "W": {"count": 9, "shortest_Å": 2.75, "mean_Å": 3.07}}, "charge_e": 1.17, "volume_Å³": 13.5, "moment_μB": 0.0}, "at_the_start": {"neighbours": {"N": {"count": 1, "shortest_Å": 2.0, "mean_Å": 2.0}, "Si": {"count": 4, "shortest_Å": 2.63, "mean_Å": 2.76}, "W": {"count": 8, "shortest_Å": 2.74, "mean_Å": 3.06}}, "charge_e": 1.21, "volume_Å³": 14.4, "moment_μB": 0.0}, "at_the_top": {"neighbours": {"N": {"count": 2, "shortest_Å": 2.09, "mean_Å": 2.17}, "Si": {"count": 4, "shortest_Å": 2.64, "mean_Å": 2.86}, "W": {"count": 7, "shortest_Å": 2.64, "mean_Å": 3.18}}, "charge_e": 1.45, "volume_Å³": 14.7, "moment_μB": 0.0}, "moving_most_across_the_top": "the guest", "at_the_end": {"neighbours": {"N": {"count": 3, "shortest_Å": 2.09, "mean_Å": 2.15}, "Si": {"count": 2, "shortest_Å": 2.67, "mean_Å": 2.72}, "W": {"count": 11, "shortest_Å": 2.85, "mean_Å": 3.24}}, "charge_e": 1.62, "volume_Å³": 13.3, "moment_μB": 0.0}, "jump_Å": 2.67, "neighbours_left_behind": 8, "other_atoms_that_moved_over_1_Å": [], "band": [[0.0, 0.0], [0.1, 0.05], [0.3, 0.43], [0.8, 1.4], [1.4, 1.57], [1.8, 1.63], [2.3, 1.4], [2.6, 0.91], [2.7, 0.54]], "moved_with_spin": false, "rise_in_the_cell's_pressure_from_start_to_top_GPa": -1.14, "estimated_change_at_a_relaxed_volume_eV": {"barrier": -0.04}}}, {"hop": 3, "cell": 2, "between_sites_of": "W", "substitution_energy_eV": {"r²SCAN": -1.73, "PBEsol": -1.5, "RPBE": -1.55}, "activation_over_the_host's_own_atom_eV": {"r²SCAN": 0.2, "PBEsol": 0.2, "RPBE": 0.13}, "barrier_of_the_host's_own_atom_eV": {"r²SCAN": 0.49, "PBEsol": 0.6, "RPBE": 0.44}, "in_r²SCAN": {"with_no_vacancy": {"distance_from_the_site_Å": 0.1, "neighbours": {"N": {"count": 4, "shortest_Å": 1.98, "mean_Å": 2.04}, "W": {"count": 10, "shortest_Å": 2.8, "mean_Å": 3.2}}, "charge_e": 2.02, "volume_Å³": 12.0, "moment_μB": 0.0}, "at_the_start": {"neighbours": {"N": {"count": 4, "shortest_Å": 1.92, "mean_Å": 2.06}, "W": {"count": 9, "shortest_Å": 2.84, "mean_Å": 3.26}}, "charge_e": 2.04, "volume_Å³": 13.2, "moment_μB": 0.0, "atoms_near": "N 1.67 -0.96 0.08; N -0.98 -1.69 -0.19; N -1.20 1.67 0.27; N 0.02 0.40 -2.23; W -1.42 1.01 2.25; W 0.80 -2.78 0.14; W -1.17 -1.32 -2.35; N 0.68 -2.40 -1.92; W -1.50 -2.07 1.84; W 1.52 1.81 -2.22; W 0.00 3.24 0.65; N 3.07 0.71 -1.61; Si 1.05 2.19 2.64"}, "at_the_top": {"neighbours": {"N": {"count": 2, "shortest_Å": 2.01, "mean_Å": 2.17}, "Si": {"count": 2, "shortest_Å": 2.62, "mean_Å": 2.71}, "W": {"count": 7, "shortest_Å": 2.72, "mean_Å": 3.15}}, "charge_e": 1.4, "volume_Å³": 15.7, "moment_μB": 0.0}, "moving_most_across_the_top": "Si, 2.6 Å from the guest", "at_the_end": {"neighbours": {"N": {"count": 2, "shortest_Å": 2.0, "mean_Å": 2.08}, "Si": {"count": 2, "shortest_Å": 2.82, "mean_Å": 2.89}, "W": {"count": 8, "shortest_Å": 2.76, "mean_Å": 3.04}}, "charge_e": 1.36, "volume_Å³": 15.1, "moment_μB": 0.0}, "jump_Å": 2.41, "neighbours_left_behind": 8, "other_atoms_that_moved_over_1_Å": [], "band": [[0.0, 0.0], [0.4, 0.32], [0.9, 0.48], [1.0, 0.48], [1.0, 0.09], [1.4, 0.04], [1.6, 0.01], [2.0, 0.23], [2.3, 0.55], [2.5, 0.45], [2.4, 0.3]], "band's_warnings": ["neb_end_point"], "moved_with_spin": false, "rise_in_the_cell's_pressure_from_start_to_top_GPa": -0.35, "estimated_change_at_a_relaxed_volume_eV": {"barrier": 0.0}}}, {"hop": 4, "cell": 3, "between_sites_of": "W", "substitution_energy_eV": {"r²SCAN": -1.18, "PBEsol": -1.05, "RPBE": -1.03}, "activation_over_the_host's_own_atom_eV": {"r²SCAN": 0.41, "PBEsol": 0.35, "RPBE": 0.38}, "barrier_of_the_host's_own_atom_eV": {"r²SCAN": 1.58, "PBEsol": 1.82, "RPBE": 1.44}, "vacancy's_formation_energy_with_no_guest_eV": {"PBEsol": 1.72, "RPBE": 1.43}, "in_r²SCAN": {"with_no_vacancy": {"distance_from_the_site_Å": 0.2, "neighbours": {"N": {"count": 2, "shortest_Å": 2.03, "mean_Å": 2.13}, "Si": {"count": 3, "shortest_Å": 2.61, "mean_Å": 2.69}, "W": {"count": 9, "shortest_Å": 2.84, "mean_Å": 3.08}}, "charge_e": 1.4, "volume_Å³": 13.1, "moment_μB": 0.0}, "at_the_start": {"neighbours": {"N": {"count": 2, "shortest_Å": 2.05, "mean_Å": 2.14}, "Si": {"count": 3, "shortest_Å": 2.56, "mean_Å": 2.66}, "W": {"count": 8, "shortest_Å": 2.82, "mean_Å": 3.1}}, "charge_e": 1.33, "volume_Å³": 13.7, "moment_μB": 0.0}, "at_the_top": {"neighbours": {"Si": {"count": 2, "shortest_Å": 2.5, "mean_Å": 2.58}, "W": {"count": 7, "shortest_Å": 2.64, "mean_Å": 2.99}}, "charge_e": 0.88, "volume_Å³": 17.0, "moment_μB": 0.0, "atoms_near": "Si -2.17 -1.00 0.71; W 2.17 1.46 0.38; W 2.02 -1.69 -0.32; Si 0.54 1.05 -2.39; W -0.15 2.72 -0.16; N 0.47 -1.10 2.69; W -2.73 1.22 -0.35; W -0.05 -2.71 1.41; W 2.28 -0.63 2.09; N 0.81 -3.32 -0.62; N -1.67 2.68 -1.48"}, "moving_most_across_the_top": "the guest", "at_the_end": {"neighbours": {"N": {"count": 1, "shortest_Å": 2.11, "mean_Å": 2.11}, "Si": {"count": 3, "shortest_Å": 2.44, "mean_Å": 2.83}, "W": {"count": 9, "shortest_Å": 2.75, "mean_Å": 2.98}}, "charge_e": 1.12, "volume_Å³": 14.3, "moment_μB": 0.0}, "jump_Å": 3.08, "neighbours_left_behind": 8, "other_atoms_that_moved_over_1_Å": [], "band": [[0.0, 0.0], [0.1, 0.16], [0.4, 0.35], [0.7, 0.55], [1.1, 1.08], [1.5, 1.61], [1.9, 1.8], [2.2, 1.93], [2.6, 1.08], [3.0, 0.2], [3.1, 0.02]], "moved_with_spin": false, "rise_in_the_cell's_pressure_from_start_to_top_GPa": 1.08, "estimated_change_at_a_relaxed_volume_eV": {"barrier": -0.01}}}], "run_times": ["r²SCAN relaxations and elastic bands in our DFT code, for a hop into a vacancy, 4 runs (109 atoms): 31 to 70 s each on one H200.", "searches for lower electronic states, and single points in r²SCAN, PBEsol and RPBE, in our DFT code, 4 runs (109 atoms): 2,200 to 2,543 s each on 16 vCPUs (AMD EPYC).", "a search for paths on the learned potential PET-MAD-S 1.6, 4 runs (109 atoms): 464 to 715 s each on 4 vCPUs (AMD EPYC).", "r²SCAN relaxations and elastic bands in our DFT code, for a hop into a vacancy, 4 runs (109 atoms): 31 to 90 s each on one H100.", "searches for lower electronic states, and single points in r²SCAN, PBEsol and RPBE, in our DFT code, 8 runs (109 to 110 atoms): 31 to 88 s each on one H100.", "r²SCAN relaxations in our DFT code, of a guest on the host's site, 4 runs (110 atoms): 122 to 220 s each on 8 vCPUs (AMD EPYC, Intel Xeon).", "r²SCAN relaxation of an element's crystal in our DFT code, 2 runs (1 atoms): 9 to 11 s each on 8 vCPUs (AMD EPYC).", "PBEsol relaxation of an element's crystal in our DFT code, 2 runs (1 atoms): 7 to 8 s each on 8 vCPUs (AMD EPYC).", "RPBE relaxation of an element's crystal in our DFT code, 2 runs (1 atoms): 8 to 9 s each on 8 vCPUs (AMD EPYC).", "searches for lower electronic states, and single points in r²SCAN, PBEsol and RPBE, in our DFT code, 3 runs (110 atoms): 29 to 40 s each on one H200."]}